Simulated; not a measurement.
{"formula": "NpGa2", "space_group": "P6/mmm", "property": "Bader charges", "method": {"name": "r²SCAN, with Bader's analysis of the density", "program": "our DFT code", "known_error": "In our tests on over 100 crystals, our DFT code's and VASP's mean charges of an element differed by 0.01 e in the median, and by about 0.3 e at most, in perchlorates, where our DFT code's match a calculation with all the electrons."}, "notes": ["A Bader charge is not an oxidation state: in a salt it's usually smaller, and in an alloy it also counts how the atoms share the space.", "Our own script averages the atoms' charges, and gives any maximum of the density on a bond between two like atoms of a non-metal or metalloid to those atoms.", "Electrons between the atoms, as in an electride, count as an atom's unless the density has a maximum there.", "The values leave out spin–orbit coupling.", "The remaining notes are on the crystal's structure and ground state.", "A partly filled 5f shell has several states in r²SCAN, and a calculation can end in one that is up to 0.1 eV per atom above the lowest, with another gap and another ranking of the magnetic orders. In our tests, r²SCAN's volumes for metals with moments on uranium, plutonium or americium ran from 6% too small to 15% too large.", "The ground state's moments on neptunium are the spins alone, without the orbital moments that spin–orbit coupling brings. The real moments on neptunium, and their order, may be quite different, and in many such metals they vanish.", "DFT can miss strong correlation in the 5f bands of neptunium, so the real states at the Fermi level may be quite different.", "r²SCAN can give a metal moments that are too large, or that the real one lacks, and can choose the wrong order."], "caution": "The crystal's structure or ground state is in some doubt; see the notes after the results.", "values": {"mean_charges_e": {"Np": 1.35, "Ga": -0.68}, "mean_basin_volumes_Å3": {"Np": 23.6, "Ga": 20.8}}, "structure": {"cell": {"a": 4.249, "c": 4.171}, "sites": [["Np", "1a", 0, 0, 0], ["Ga", "2d", "1/3", "2/3", 0.5]], "relaxed_in": "r²SCAN", "starting_structure": "a measured one from the Crystallography Open Database"}, "ground_state": {"method": "r²SCAN", "program": "our DFT code", "energy_above_hull_meV_per_atom": 0, "magnetic_order": "antiferromagnetic", "kind_of_order_is_decided_in_this_method": false}, "notes_on_the_results": {"notes": ["The remaining notes are on the crystal's structure and ground state.", "Relaxing the crystal in its magnetic order failed or led to another order, so its structure is not its own minimum.", "Its orders lie further apart than couplings of spins could put them, mostly by their fillings of the 5f orbitals, so the order is in doubt."]}, "run_times": {"this_property": ["Our DFT code, r²SCAN single point with Bader charges (6 atoms, 720 k-points, spin-polarised): 40 s on 16 vCPUs (AMD EPYC)."]}}